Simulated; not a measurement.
{"formula": "Y3MgZn2", "space_group": "P4/mmm", "property": "magnetic moments under pressure", "method": {"name": "r²SCAN, from cells of slightly less and more volume with the shape and atoms relaxed, at 0 K", "program": "dft", "known_error": "In our tests of r²SCAN on three strongly magnetic metals, the net moment's fall with pressure was within 12% of the measured one in two of them, but three times too small in YFe₂, and in 29 crystals whose d ln m/d ln V was 1 or more, another meta-GGA found no magnetic order in half, and typically differed by a factor of two in the rest."}, "caution": "Some of these results are doubtful; see the notes after them.", "values": {"log_moment_slope_with_log_volume": -1.5, "hydrostatic_bulk_modulus_GPa": 54.9}, "structure": {"cell": {"a": 3.597, "c": 11.271}, "sites": [["Y", "1a", 0, 0, 0], ["Y", "2g", 0, 0, 0.3093], ["Mg", "1d", 0.5, 0.5, 0.5], ["Zn", "2h", 0.5, 0.5, 0.1595]], "relaxed_in": "r²SCAN", "starting_structure": "a calculated one from the Alexandria database"}, "ground_state": {"method": "r²SCAN", "program": "dft", "energy_above_hull_meV_per_atom": 1, "magnetic_order": "ferromagnetic", "kind_of_order_is_decided_in_this_method": false}, "notes_on_the_results": {"notes": ["With 2% less and more volume (steps of 0.02 in ln V), and the shape and atoms relaxed, in the same magnetic order, the pressure changes by +1.14 and −1.06 GPa, which is a bulk modulus of 54.9 GPa. Each 1% of volume changes a by 0.27% and c by 0.46%.", "The integral of the spin density's size, which is 0.09 μB per atom, changes by +2.54% when squeezed and by −3.47% when stretched, so d ln m/d ln V is −1.50. The net moment changes by 0.000 and −0.002 μB per formula unit.", "Its elastic constants didn't settle whether the structure is mechanically stable, and these results are for it with its symmetry kept.", "The remaining notes are on the crystal's structure and ground state.", "The magnetic order is undecided, since the lowest states are too close to rank with confidence. DFT often gives a metal weak moments that the real one lacks, so this one's may not be real."]}, "run_times": {"this_property": ["r²SCAN relaxation in a fixed cell, 7 runs (6 atoms, 588 k-points, spin-polarised): from 14 s (1 step) to 33 s (4 steps) on 16 vCPUs (AMD EPYC), summing to 2.7 min."]}}